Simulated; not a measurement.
{"formula": "Cu3VTe3S", "space_group": "R3m", "property": "point defect", "of": {"defect": "Pm on Cu's site"}, "method": {"name": "HSE06 supercell at one k-point, with the atoms held where r²SCAN left them after a search in PBEsol, and corrected for its size, with the 4f electrons of Pm held in the core, as many as Pm³⁺ has, with a higher spin's energy counted from its closed shell's by a second code", "program": "VASP 6.6.1, with our DFT code for the band gap and the permittivities, our DFT code for the step to the valence-band top, our DFT code for the energy of a higher spin against its closed shell, and pydefect 0.10.1 for the correction", "known_error": "This sort of defect wasn't checked systematically, but donors' levels deeper than 0.1 eV were 0.3 eV from measured ones on average, and anion vacancies' 0.5 eV; any level at which the 4f shell of Pm gains or loses an electron is missing, and so is any charge that needs one. Any check of this hybrid's levels against measurement, here or in the notes, used r²SCAN's step from the supercell's highest filled level to the valence-band top. None was repeated with the hybrid's own step, which is used here. That step is calculated in our DFT code, and is taken to be the same in VASP. None of those checks against measurement had a state whose energy was counted from its closed shell's by a second code, as one is here."}, "notes": ["Charges from +2 to 0 were calculated, in a supercell of 48 atoms whose images lie 9.9 Å apart. There, at one mean-value k-point, away from Γ, VASP relaxed ten defect structures with PBEsol, and then, with r²SCAN, the best at each charge that the defect held. A relaxation stops, often at its first step in the second functional, once it is predicted to gain under 4 meV more in the first or 8 meV in the second, and that gain is counted. One that runs out of steps may have up to 50 meV left. The size correction (after Kumagai and Oba) uses a static permittivity of 9.6 to 10.3 by axis.", "The remaining notes are on the crystal's structure and ground state.", "r²SCAN puts Cu's and Ag's filled d levels too high, so such a compound's gap is typically 0.6 to 1.1 eV too narrow, and can close."], "caution": "Some of these results are doubtful; see the notes after them.", "structure": {"cell": {"a": 8.055, "c": 10.308}, "sites": [["Cu", "9b", 0.1599, 0.8401, 0], ["V", "3a", 0, 0, 0.1677], ["Te", "9b", 0.1727, 0.8273, 0.2496], ["S", "3a", 0, 0, 0.9538]], "relaxed_in": "r²SCAN", "starting_structure": "a calculated one, made by putting other elements into a structure from the Materials Project or the Crystallography Open Database and relaxing it with the learned potential PET-OMat"}, "values": {"host_band_gap_eV": 1.05, "stable_charges": [1, 0], "further_charges_may_be_stable": true, "transition_levels": [{"charges": "+1/0", "above_valence_band_eV": 0.07, "below_conduction_band_eV": 0.98}]}, "ground_state": {"method": "r²SCAN", "program": "our DFT code", "energy_above_hull_meV_per_atom": 3, "magnetic_order": "none"}, "notes_on_the_results": {"notes": ["VASP then ran HSE06 on three of the defect's structures and on the perfect cell, with the atoms held. Those are the states that were stable in r²SCAN or might become so, and the hybrid hasn't tested any other charge. The valence-band top is the perfect cell's highest level, moved by HSE06's own step from its k-point to the true top, and the gap of 1.0 eV is HSE06's by our DFT code. These values leave out spin–orbit coupling, which narrows the ground state's gap by 0.04 eV. The step from the perfect cell's highest filled level to the valence-band top is 0.36 eV, by two HSE06 runs in our DFT code on r²SCAN's structures: the perfect supercell at its one k-point, and the crystal's own cell on a k-mesh. Having only one k-point shifts that level, usually downwards through the exact exchange, and counting the step from it cancels that error.", "As the Fermi level rises through the gap, the defect's charge goes from +1 to 0. (+1/0) lies 0.07 eV above the valence-band top and 0.98 eV below the conduction-band bottom. No negative state was found to be stable in the gap.", "At a charge of +1, with one unpaired electron and 67% of the atoms' spin on one V, it has 1 S at 2.67 Å, 4 Te at 3.00 to 3.40 Å and 1 V at 3.19 Å, where Cu had 1 S at 2.28 Å, 3 Te at 2.57 Å and 1 V at 2.96 Å (of which 1 Te is now 3.70 Å away), and lies 1.6 Å off the site, and one S atom has moved 0.8 Å away from the defect's site. At a charge of 0, with two unpaired electrons and 72% of the atoms' spin on two V, it has 1 S at 2.67 Å, 4 Te at 3.02 to 3.36 Å and 1 V at 3.21 Å, where Cu had 1 S at 2.28 Å, 3 Te at 2.57 Å and 1 V at 2.96 Å (of which 1 Te is now 3.75 Å away), and lies 1.7 Å off the site, and one S atom has moved 0.7 Å away from the defect's site.", "Where a closed shell's last filled and first empty orbitals lay close in energy and were at least partly localised, our DFT code relaxed it in r²SCAN both without spin and as a triplet. For the charge of 0, where they lay 0.24 eV apart, the triplet was then relaxed in VASP too, and there it lies 0.51 eV lower than the closed shell once the spread carriers have moved with the band edges (0.25 eV lower before), and so takes its place. Our DFT code then ran HSE06 on both spins, each held at its own structure in r²SCAN. The higher spin's energy is VASP's for the closed shell plus our DFT code's difference, and its atoms' spins are our DFT code's, by Hirshfeld's partition. In HSE06 the triplet at 0 is 0.74 eV lower than the closed shell, and takes its place. No state with opposed spins and no net moment was sought.", "The 4f electrons of Pm are held in the core, so any band edge, level or trapping that they would bring is left out. No run was made at a negative charge, since the search stops where PBEsol shows no level of the defect's own for more electrons, so such a state isn't ruled out.", "Each charge's spin was chosen at a k-point that splits degenerate levels, and in PBEsol unless another came close there or a triplet was run as above, so a higher one may be the true one. Only the nearest neighbours are listed, so longer bonds may be left out.", "The level (+1/0) lies so near the valence-band top that the charge +1 may not be stable."]}, "run_times": {"this_property": ["Our DFT code, HSE06 single point with band energies (8 atoms, 108 k-points, bands at 5 k-points): 1.9 min on 16 vCPUs (Intel Xeon).", "Our DFT code, HSE06 single point (8 atoms, 108 k-points): 52 s on 16 vCPUs (Intel Xeon).", "Our DFT code, r²SCAN single point with band energies (8 atoms, 108 k-points, bands at 4 k-points): 13 s on 4 vCPUs (Intel Xeon).", "Our DFT code, r²SCAN DFPT Γ-point phonons, permittivity and Born charges with their ground state (8 atoms, 112 k-points, 250-point k-mesh for the density and further k-points of its own for the field's response): 66 s on 16 vCPUs (AMD EPYC).", "pydefect, finite-size charge corrections, 9 runs: 2 to 4 s each on 4 vCPUs, summing to 23 s.", "Our DFT code, r²SCAN relaxation of a supercell's atoms, to compare its spins, 2 runs (48 atoms, 1 k-point): 40 s (2 steps) and 12 min (spin-polarised, 3 steps) on 4 vCPUs (Intel Xeon).", "Our DFT code, HSE06 single point of a supercell, to compare its spins, 2 runs (48 atoms, 1 k-point): 2.9 min and 8.0 min (spin-polarised) on 4 vCPUs (Intel Xeon).", "Our DFT code, HSE06 single point of the perfect supercell for the step to the valence-band top (48 atoms, 1 k-point): 29 s on 16 vCPUs (Intel Xeon).", "Our DFT code, HSE06 single point with band edges for the step to the valence-band top (8 atoms, 125 k-points): 27 s on 16 vCPUs (Intel Xeon).", "Its runs, timed or not, include those on the perfect crystal, and the semilocal search for the defect's structures."]}}